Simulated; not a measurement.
{"formula": "BaAs2O6", "space_group": "P6_3/mcm", "property": "electric field gradients and quadrupole couplings", "method": {"name": "r²SCAN", "program": "dft", "known_error": "In our tests on 74 crystals, 83 quadrupole couplings of various elements lay typically 10% from the measured ones, and within 25% four times in five, though small ones can be far off."}, "notes": ["The gradients are for atoms at rest. Vzz is the tensor's principal value of largest size. A coupling is the size of eQVzz/h, for the isotope's tabulated quadrupole moment Q (Stone, IAEA, INDC(NDS)-0833, 2021).", "The remaining notes are on the crystal's structure and ground state.", "The gap in r²SCAN is typically 20 to 30% too narrow, by our tests."], "caution": "Some of these results are doubtful; see the notes after them.", "values": {"sites": {"Ba": {"Vzz_1e21_V_per_m2": -21.0, "asymmetry": 0.0, "isotope": "137Ba", "quadrupole_coupling_size_MHz": 120, "highest_NQR_line_MHz": 60.0}, "As": {"Vzz_1e21_V_per_m2": 0.78, "asymmetry": 0.0, "Vzz_axis": "along c", "isotope": "75As", "quadrupole_coupling_size_MHz": 5.88, "highest_NQR_line_MHz": 2.94}, "O": {"Vzz_1e21_V_per_m2": -10.8, "asymmetry": 0.99, "isotope": "17O", "quadrupole_coupling_size_MHz": 6.69, "highest_NQR_line_MHz": 1.77}}}, "structure": {"cell": {"a": 4.899, "c": 11.703}, "sites": [["Ba", "2a", 0, 0, 0.25], ["As", "4d", "1/3", "2/3", 0], ["O", "12k", 0.3872, 0, 0.0891]], "relaxed_in": "r²SCAN", "starting_structure": "a calculated one from the Open Quantum Materials Database"}, "ground_state": {"method": "r²SCAN", "program": "dft", "energy_above_hull_meV_per_atom": 0, "magnetic_order": "none"}, "notes_on_the_results": {"notes": ["By Löwdin's projections, As's p orbital along the axis of Vzz holds 0.66 electrons, and the two across it 0.66 each on average. These counts move charge from anions to cations, so they compare only between sites with like neighbours, and to about 0.03 electron. In our tests an imbalance of under 0.2 electron followed the gradient poorly.", "Where the asymmetry is near 1, Vzz's sign and axis say little."]}, "run_times": {"this_property": ["r²SCAN single point with electric field gradients (18 atoms, 256 k-points): 11 s on 4 vCPUs (AMD EPYC).", "r²SCAN single point (18 atoms, 256 k-points): 19 s on 4 vCPUs (AMD EPYC).", "Together these used 2.0 vCPU-minutes."]}}